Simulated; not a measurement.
{"formula": "GdCrVO6", "space_group": "Cc", "property": "orbital make-up of the electronic states", "method": {"name": "r²SCAN+U (U = 1 eV on Cr and 1 eV on V), with Löwdin's projections of the states", "program": "our DFT code", "known_error": "In our tests on eleven compounds of Cr to Ni, VASP's U, which acts on other orbitals than our DFT code's, gave the d states 1 to 9 points more of the valence edge, in one made the lowest empty state another band's, and moved the d states' centre up by up to 0.4 eV and the anion's p down by up to 0.6 in the five where those were compared, while another choice of orbitals often changes a share by 10 to 60% of itself."}, "notes": ["Our DFT code projects the states on free atoms' orbitals, made orthogonal by Löwdin's method, and our own script averages over energy, so counts and shares are approximate.", "A shell's centre is the mean energy of the middle 80% of its filled states, over all its element's atoms, and its marks are the means around their 10% and 90% points. Its count includes its share of the bonds, so a formally empty shell has one too.", "What a shell has below the lowest energy that is counted, as in the 2s bands of N, O and F, is left out, so its count can be short.", "r²SCAN puts Gd's filled 4f states about 3 eV too high, and its empty ones too low.", "Energies are from the valence-band top, and states are counted down to −12 eV. A shell may have gaps between its marks, so its centre is a mean and needn't be a level. Weight in a distant band can pull a mark far out, and the centre too.", "The U lowers the filled states of the shell that it acts on and raises the empty ones, so these figures depend on its size.", "The shares of the highest filled and the lowest empty state are means over any states that are degenerate with them. Those within 0.3 eV can differ, since a flatter band nearby can outweigh that state.", "The rest of the states lies in shells that aren't named, such as most elements' outer s, or in no orbital, as between the atoms. Most metals' empty p shells aren't projected on, so their neighbours' counts and shares take in part of that weight.", "The d shell of Gd is wide enough to take in part of the neighbours' states, so its weight in the filled states can be too high.", "These states are calculated without spin–orbit coupling, which would split Gd 4f.", "The remaining notes are on the crystal's structure and ground state.", "In our tests on oxides, the gap in r²SCAN with a U missed measured ones by 0.5 eV on average, and was about as often too wide as too narrow.", "r²SCAN+U can choose the wrong magnetic order, or give one to a crystal that really has none.", "With a U, an order of the d orbitals can distort a crystal far more than it really does."], "caution": "The crystal's structure or ground state is in some doubt; see the notes after the results.", "structure": {"cell": {"a": 4.918, "b": 8.698, "c": 9.875, "beta": 91.35}, "sites": [["Gd", "4a", 0, 0.0025, 0], ["Cr", "4a", 0.0032, 0.338, 0.2686], ["V", "4a", 0.0151, 0.3317, 0.7399], ["O", "4a", 0.1413, 0.4955, 0.6521], ["O", "4a", 0.1912, 0.179, 0.155], ["O", "4a", 0.1936, 0.1885, 0.6468], ["O", "4a", 0.3089, 0.3159, 0.8671], ["O", "4a", 0.3287, 0.3104, 0.3609], ["O", "4a", 0.377, 0.0055, 0.8624]], "relaxed_in": "r²SCAN+U (U = 1 eV on Cr and 1 eV on V)", "starting_structure": "a calculated one from the Open Quantum Materials Database"}, "values": {"filled_shells": {"Gd 5d": {"electrons_per_atom": 1.0, "centre_eV": -3.75, "lower_mark_eV": -5.4, "upper_mark_eV": -1.4}, "Gd 4f": {"electrons_per_atom": 7.1, "centre_eV": -3.23, "lower_mark_eV": -3.7, "upper_mark_eV": -2.7}, "Cr 3d": {"electrons_per_atom": 3.9, "centre_eV": -3.18, "lower_mark_eV": -5.4, "upper_mark_eV": -0.2}, "V 3d": {"electrons_per_atom": 2.8, "centre_eV": -4.38, "lower_mark_eV": -5.5, "upper_mark_eV": -2.0}, "O 2p": {"electrons_per_atom": 4.8, "centre_eV": -3.18, "lower_mark_eV": -5.2, "upper_mark_eV": -1.3}}, "shares_within_0.3_eV_of_the_valence_band_top_percent": {"O 2p": 46, "Cr 3d": 45, "V 3d": 3, "Gd 5d": 2, "Gd 4f": 1, "the rest": 3}, "shares_within_0.3_eV_of_the_conduction_band_bottom_percent": {"Cr 3d": 56, "O 2p": 29, "V 3d": 9, "Gd 5d": 2, "the rest": 3}, "shares_of_the_highest_filled_state_percent": {"O 2p": 49, "Cr 3d": 42, "V 3d": 5, "Gd 5d": 1, "Gd 4f": 1, "the rest": 3}, "shares_of_the_lowest_empty_state_percent": {"Cr 3d": 52, "O 2p": 26, "V 3d": 17, "Gd 5d": 1, "the rest": 3}, "other_spins_edge_below_the_valence_band_top_eV": 1.03, "other_spins_edge_above_the_conduction_band_bottom_eV": 0.85, "top_and_bottom_have_opposite_spins": false}, "ground_state": {"method": "r²SCAN+U", "program": "our DFT code", "energy_above_hull_meV_per_atom": 139, "magnetic_order": "ferromagnetic"}, "notes_on_the_results": {"notes": ["The remaining notes are on the crystal's structure and ground state.", "The crystal's relaxation began in space group P-31c with 18 atoms in the primitive cell, and didn't keep that symmetry.", "The electrons with a U may settle in several states, and this is the lowest that a search found in this cell."]}, "run_times": {"this_property": ["Our DFT code, r²SCAN+U single point with density of states (18 atoms, 147 k-points, 1,014-point k-mesh for the density of states, spin-polarised): 4.6 min on 16 vCPUs (Intel Xeon)."]}}